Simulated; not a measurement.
{"formula": "Y5ZnTe4", "space_group": "I4/m", "property": "optical response and colour of a metal", "method": {"name": "r²SCAN+rVV10", "program": "dft", "known_error": "In our tests on 21 metals, its reflectance near 633 nm missed the measured one by 4 percentage points in the median, but by 19 to 28 in copper, TiN and AuAl₂, and in an earlier test by 38 in VN."}, "notes": ["The spectrum is that of independent particles, without local fields or spin–orbit coupling. The free electrons' damping isn't calculated, but taken as 0.1 eV. The transitions between bands are smeared by 0.1 eV, and their lifetimes, which would smooth peaks and dips, are left out.", "A reflectance is a flat surface's at normal incidence, and the colour is that of its mirror reflection in daylight. They and ε are means over polarisations. The film is free-standing and has that mean ε, and the sunlight is AM1.5G. The sphere is far smaller than the wavelength, and a value for a range is a mean over photon energy. The dip is the lowest clear local minimum from 390 to 750 nm, and its place is only rough.", "The lowest plasmon is taken as the first energy at which ε₁ rises through zero with an ε₂ under 2, or under 5 if that zero is sharp. The strongest peak of energy loss can lie far higher. Over 8 eV ε₁ often grazes zero, so the plasmon can be many eV wide, and another zero could have counted. Its energy hasn't been tested against measurement."], "values": {"unscreened_plasma_energy_of_free_electrons_eV": 2.42, "least_unscreened_plasma_energy_over_polarisations_eV": 2.33, "polarisation_of_plasmon_and_onset": "none, as they are those of the mean ε", "lowest_plasmon_eV": 15.66, "interband_onset_eV": null, "reflectance_percent": {"450 nm": 25, "550 nm": 32, "633 nm": 34, "650 nm": 35}, "permittivity_at_633_nm": {"ε1": 1.9, "ε2": 8.1}, "dip_in_reflectance": {"wavelength_nm": 450, "reflectance_percent": 25}, "interband_ε2": {"0.5 eV": 28, "0.75 eV": 26, "1 eV": 24, "1.25 eV": 17, "1.5 eV": 11, "2 eV": 7.9, "3 eV": 5.9, "5 eV": 7.6}, "colour_CIELAB": {"L*": 64, "a*": 0, "b*": 9, "C*": 9}, "sunlight_absorbed_by_an_opaque_piece_percent": 58, "daylight_through_a_10_nm_film_percent": 50, "width_of_hyperbolic_range_eV": 0.0, "absorption_of_a_small_sphere_in_water_um2_per_um3": {"400 to 700 nm": 19, "700 to 1350 nm": 10}, "mean_interband_ε2_from_800_to_2500_nm": 21}, "structure": {"cell": {"a": 9.652, "c": 6.094}, "sites": [["Y", "2a", 0, 0, 0], ["Y", "8h", 0.2234, 0.4043, 0], ["Zn", "2b", 0, 0, 0.5], ["Te", "8h", 0.0912, 0.6942, 0]], "relaxed_in": "r²SCAN+rVV10", "starting_structure": "a calculated one from the Alexandria database"}, "ground_state": {"method": "r²SCAN+rVV10", "program": "dft", "energy_above_hull_meV_per_atom": 17, "magnetic_order": "none"}, "notes_on_the_results": {"notes": ["The free electrons' plasma energy is 2.42 eV (2.3 across c and 2.6 along c). The mean ε₁ first rises through zero at 0.55 eV, but with an ε₂ of 30 that is too damped to count as a plasmon. The lowest zero that is sharp, or has little loss, is the plasmon at 15.66 eV.", "Up to 8 eV, the mean ε₂ of the transitions between bands has a local peak of 8.8 at 5.4 eV. It is already over 1 at 0.3 eV, the lowest energy that is looked at, so no onset is given. A clear window, in which it stays under 1 just above the plasmon, is looked for only where the plasmon lies under 5 eV.", "At 633 nm, depending on the polarisation, it reflects 37% across c and 29% along c, a contrast of 8 points.", "Between 0.5 and 5 eV, a small sphere of it in water absorbs with its most prominent peak at 2.52 eV, where its cross-section for each volume is 22 μm² per μm³ and ε is 1.6 + 6.4i for the polarisation that absorbs most. By 5 eV that cross-section has risen further, to 39. The sphere's plasmon needs ε₁ near −3.5 and a small ε₂.", "From 6.03 eV to 6.28 eV, ε₁ is negative for one polarisation and positive for another. But to count as hyperbolic it has to be larger in size than ε₂ in both, and no such range is 0.05 eV wide. Within that stretch it comes nearest at 6.12 eV, where ε is 0.78 + 8.0i across c and −0.24 + 8.2i along c."]}, "run_times": {"this_property": ["r²SCAN+rVV10 single point with independent-particle optics (10 atoms, 256 k-points, 103 empty bands, k·p interpolation between the k-points): 16 min on 16 vCPUs (Intel Xeon)."]}}